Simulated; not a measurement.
{"formula": "LaRhZnGe2", "space_group": "I-4m2", "property": "plasma frequency and Fermi velocity", "method": {"name": "r²SCAN", "program": "The DFT code and BoltzTraP2 26.3.1", "known_error": "In our tests on 28 metals, its plasma frequencies missed the measured ones by 13% in the median and were mostly too high, most of all in the magnets Fe and FeSn, at 1.7 and 2.6 times the measured."}, "notes": ["BoltzTraP2 interpolated the bands from 187 irreducible k-points. The sums over the Fermi surface are at 300 K, without spin–orbit coupling. The plasma frequency is Drude's, unscreened. All electrons are taken to have one mean free path λ, which isn't calculated. Correlations that make electrons heavier are left out."], "structure": {"cell": {"a": 4.21, "c": 10.697}, "sites": [["La", "2a", 0, 0, 0], ["Rh", "2c", 0, 0.5, 0.25], ["Zn", "2d", 0, 0.5, 0.75], ["Ge", "4e", 0, 0, 0.3787]], "relaxed_in": "r²SCAN", "starting_structure": "a calculated one from the Alexandria database"}, "values": {"plasma_frequency_eV": 3.71, "rms_fermi_velocity_1e5_m_per_s": 4.63, "resistivity_times_mean_free_path_1e-16_ohm_m2": 17.6, "lowest_plasma_frequency_eV": 3.52, "highest_plasma_frequency_eV": 4.07, "resistivity_times_mean_free_path_along_best_axis_1e-16_ohm_m2": 14.3, "resistivity_times_mean_free_path_along_worst_axis_1e-16_ohm_m2": 19.9}, "ground_state": {"method": "r²SCAN", "program": "dft", "energy_above_hull_meV_per_atom": 38, "magnetic_order": "none"}, "notes_on_the_results": {"notes": ["The plasma frequency is 3.52 eV in the ab plane and 4.07 along c, with a root mean square of 3.71. On their own k-mesh, these sums have 0.47 states per eV and atom at the Fermi level.", "The resistivity times λ is 19.9 × 10⁻¹⁶ Ω m² in the ab plane and 14.3 along c, with a harmonic mean of 17.6."]}, "run_times": {"this_property": ["r²SCAN single point with band energies, 3 runs (5 atoms, 512 k-points): from 15 s (bands at 89 k-points) to 25 s (bands at 320 k-points) on 4 vCPUs, summing to 60 s.", "BoltzTraP2, band interpolation and Boltzmann transport, 2 runs (5 atoms, 3 bands): 4 s (89 irreducible k-points) and 6 s (187 irreducible k-points) on 4 vCPUs (AMD EPYC).", "Together these used 4.7 vCPU-minutes."]}}